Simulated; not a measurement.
{"formula": "LiAg2IrF8", "space_group": "P2/m", "property": "electric field gradients and quadrupole couplings", "method": {"name": "r²SCAN+rVV10", "program": "dft", "known_error": "These runs use the DFT code's usual PAW data, as the ground state did."}, "notes": ["The gradients are for atoms at rest. Vzz is the tensor's principal value of largest size. A coupling is the size of eQVzz/h, for the isotope's tabulated quadrupole moment Q (Stone, IAEA, INDC(NDS)-0833, 2021). A site's number counts its element's sites in the structure's order.", "Spin–orbit coupling is left out, which can move the gradients at and beside Ir. In our tests it moved some heavy elements' by next to nothing, and Bi's in Bi₂Se₃ by over half.", "The gradients are those of the magnetic state, whose order, uneven filling of the orbitals or slight distortion can give a site a gradient or an asymmetry that the structure's symmetry forbids. Where it makes a site's atoms differ, the largest is given. An NQR line leaves out the hyperfine field of that order, which would split it.", "The gradient at Ir depends on how its open d shell is filled, which spin–orbit coupling, left out here, can change. In our tests on four salts of Fe with nearly degenerate d orbitals, the splittings were mostly 1.6 to 3 times too large.", "The remaining notes are on the crystal's structure and ground state.", "Without a U, the gap in r²SCAN+rVV10 of a compound with moments on an open d shell can be several times too narrow.", "The magnetic orders were compared without spin–orbit coupling, which is strong on Ir, and can change which is lowest.", "r²SCAN+rVV10 can choose the wrong magnetic order, or give one to a crystal that really has none."], "caution": "Some of these results are doubtful; see the notes after them.", "structure": {"cell": {"a": 4.77, "b": 6.889, "c": 5.052, "beta": 97.92}, "sites": [["Li", "1a", 0, 0, 0], ["Ag", "2l", 0.5, 0.2352, 0.5], ["Ir", "1b", 0, 0.5, 0], ["F", "2m", 0.32, 0, 0.2365], ["F", "2n", 0.3564, 0.5, 0.2473], ["F", "4o", 0.1207, 0.2933, 0.7869]], "relaxed_in": "r²SCAN+rVV10", "starting_structure": "a calculated one from the Alexandria database"}, "values": {"sites": {"Li": {"Vzz_1e21_V_per_m2": -0.35, "asymmetry": 0.12, "isotope": "7Li", "quadrupole_coupling_size_MHz": 0.334, "highest_NQR_line_MHz": 0.167}, "Ag": {"Vzz_1e21_V_per_m2": -3.35, "asymmetry": 0.84}, "Ir": {"Vzz_1e21_V_per_m2": -30.5, "asymmetry": 0.19, "Vzz_axis": "towards a neighbouring F", "isotope": "191Ir", "quadrupole_coupling_size_MHz": 601, "highest_NQR_line_MHz": 302}, "F1": {"Vzz_1e21_V_per_m2": -7.24, "asymmetry": 0.34}, "F2": {"Vzz_1e21_V_per_m2": 14.3, "asymmetry": 0.9}, "F3": {"Vzz_1e21_V_per_m2": 16.6, "asymmetry": 0.48}}}, "ground_state": {"method": "r²SCAN+rVV10", "program": "dft", "energy_above_hull_meV_per_atom": 53, "magnetic_order": "antiferromagnetic"}, "notes_on_the_results": {"notes": ["By Löwdin's projections in the DFT code, Ir's d orbitals hold 6.68 electrons, and dxy + dx²−y² − (dxz + dyz)/2 − dz² is −0.54, with z along the axis of Vzz. These counts move charge from anions to cations, so they compare only between sites with like neighbours, and to about 0.03 electron. A positive imbalance makes Vzz more positive, but uneven p orbitals, which aren't counted, often outweigh it.", "The gradient at Ir is less sure than the known error says.", "Where the asymmetry is near 1, Vzz's sign and axis say little.", "The remaining notes are on the crystal's structure and ground state.", "We don't give the band gap with spin–orbit coupling, which is in doubt."]}, "run_times": {"this_property": ["r²SCAN+rVV10 single point with electric field gradients (24 atoms, 120 k-points, spin-polarised): 33 s on 16 vCPUs (Intel Xeon).", "r²SCAN+rVV10 single point (24 atoms, 120 k-points, spin-polarised): 74 s on 16 vCPUs (Intel Xeon).", "Together these used 29 vCPU-minutes."]}}